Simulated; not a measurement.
{"formula": "TlSrCrCl6", "space_group": "P-31c", "property": "refractive index and optical absorption", "method": {"name": "r²SCAN+U+rVV10 by independent particles, moved to HSE06's gap, without excitons, local fields, phonons or spin–orbit coupling", "program": "dft", "known_error": "We have no test on magnets, and in our tests on 54 other crystals with direct gaps over 1.2 eV, it missed the refractive index measured below the gap by 3% on average."}, "notes": ["In a magnet one shift for all transitions is crude, and those within an ion's own shell, which colour many such crystals, are missing. If p, d or f levels of Tl form a band edge, spin–orbit coupling mixes them, which can brighten a weak or forbidden transition, though not one that parity forbids, and can shrink the spread between polarisations.", "The onsets share the error of HSE06's gap. In our tests on 44 magnetic insulators of 3d metals, HSE06 missed the measured gap, mostly an edge of absorption, by 0.7 eV on average, and was usually too wide.", "The remaining notes are on the crystal's structure and ground state.", "In our tests on five chlorides and bromides, the gap in r²SCAN with a U was up to 1.5 eV too narrow.", "r²SCAN+U+rVV10 can choose the wrong magnetic order, or give one to a crystal that really has none."], "caution": "Some of these results are doubtful; see the notes after them.", "structure": {"cell": {"a": 7.02, "c": 12.345}, "sites": [["Tl", "2b", 0, 0, 0], ["Sr", "2c", "1/3", "2/3", 0.25], ["Cr", "2d", "2/3", "1/3", 0.25], ["Cl", "12i", 0.0552, 0.3983, 0.6376]], "relaxed_in": "r²SCAN+U+rVV10 (U = 1 eV on Cr)", "starting_structure": "a calculated one from the Alexandria database"}, "values": {"refractive_index_at_long_wavelengths": 1.84, "electronic_permittivity": 3.39, "refractive_index_at_589_nm": 1.9, "refractive_index_at_589_nm_by_polarisation": {"across c": 1.91, "along c": 1.89}, "birefringence_at_long_wavelengths": 0.017, "birefringence_at_589_nm": 0.015, "abbe_number": 17, "onset_of_direct_absorption_at_1_per_μm_eV": 3.22, "onset_above_band_gap_eV": 0.14, "onset_of_direct_absorption_at_10_per_μm_eV": 3.45, "direct_absorption_at_589_nm_per_μm": 0, "efficiency_of_an_ideal_solar_cell_0.5_μm_thick_by_direct_absorption_percent": 2.7}, "ground_state": {"method": "r²SCAN+U+rVV10", "program": "dft", "energy_above_hull_meV_per_atom": 77, "magnetic_order": "antiferromagnetic", "kind_of_order_is_decided_in_this_method": false}, "notes_on_the_results": {"notes": ["Every transition is moved up by 0.85 eV, which makes the least direct gap 3.09 eV, as in HSE06. That is also its band gap, to within 0.02 eV.", "The transition across r²SCAN+U+rVV10's least direct gap is weak: its Kane energy 2|p|²/m is 0.15 eV, as a mean over polarisations (0.22 across c and 0.00 along c). The first transition at that point whose mean Kane energy is 1 eV or more lies 1.40 eV higher.", "Some polarisation reaches 1 per μm at 3.15 eV, and at 3.36 eV all of them do, a spread of 0.20 eV. By axis, it is first reached at 3.17 eV across c and 3.36 eV along c.", "Up to 10 eV, the mean ε₂, smoothed by 0.1 eV, has peaks of 1.3 at 3.6 eV, 2.2 at 5.0 eV, 4.5 at 6.3 eV and 3.9 at 7.8 eV.", "Sunlight (AM1.5G) offers 1.5 mA/cm² above the band gap of 3.08 eV, of which a film 500 nm thick on a mirror, with no reflection at its front, absorbs 1.1. With only the radiative loss of a perfect absorber with that gap, a film's efficiency would be 2.7%.", "The order of its spins splits polarisations that the given structure makes alike, so the spread of the onsets is unsure, and the birefringence may owe something to that order.", "The remaining notes are on the crystal's structure and ground state.", "The magnetic order is undecided, since the lowest states are too close to rank with confidence. The spins lie 7.0 Å or more apart and hardly couple, so they would be paramagnetic at all but the lowest temperatures."]}, "run_times": {"this_property": ["HSE06 single point with band energies (36 atoms, 6 k-points, bands at 9 k-points, spin-polarised): 2.5 min on 32 vCPUs (Intel Xeon).", "r²SCAN+U+rVV10 single point with independent-particle optics (36 atoms, 54 k-points, 383 bands, k·p interpolation between the k-points, spin-polarised): 5.0 min on 16 vCPUs (Intel Xeon).", "r²SCAN+U+rVV10 single point with independent-particle optics (36 atoms, 54 k-points, 1 k-point for the optics, 107 empty bands, spin-polarised): 84 s on 16 vCPUs (Intel Xeon).", "Together these used 3.0 vCPU-hours."]}}